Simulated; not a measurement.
{"formula": "Cs3TlW2S8", "space_group": "P-3m1", "property": "band gap", "method": {"name": "HSE06, without phonons or spin–orbit coupling, but for the values that name the coupling", "program": "dft", "known_error": "In our tests on 56 compounds of Tl, Pb or Bi, HSE06 without spin–orbit coupling missed the measured gap by 0.5 eV on average, and was usually too wide."}, "notes": ["The change that spin–orbit coupling makes to the gap is from HSE06 made self-consistent with it.", "In our tests on 16 gaps under 4 eV, HSE06 with the coupling was 0.2 eV narrower than measured on average, and it can be 1 eV narrower in an ionic crystal."], "values": {"band_gap_eV": 2.6, "gap_type": "indirect", "valence_top_at": "K", "conduction_bottom_at": "L", "least_direct_gap_eV": 2.73, "least_direct_gap_at": "K", "band_gap_with_spin_orbit_eV": 2.43, "gap_type_with_spin_orbit": "indirect, but nearly direct", "least_direct_gap_with_spin_orbit_eV": 2.45}, "structure": {"cell": {"a": 7.321, "c": 9.94}, "sites": [["Cs", "1a", 0, 0, 0], ["Cs", "2d", "1/3", "2/3", 0.3602], ["Tl", "1b", 0, 0, 0.5], ["W", "2d", "1/3", "2/3", 0.7902], ["S", "2d", "1/3", "2/3", 1.0079], ["S", "6i", 0.1707, 0.8293, 0.7135]], "relaxed_in": "r²SCAN+rVV10", "starting_structure": "a calculated one from the Alexandria database"}, "ground_state": {"method": "r²SCAN+rVV10", "program": "dft", "energy_above_hull_meV_per_atom": 47, "band_gap_eV": 2.12, "band_gap_with_spin_orbit_eV": 1.97, "magnetic_order": "none"}, "run_times": {"this_property": ["HSE06 single point with band energies, 2 runs (14 atoms): 16 s (9 k-points, bands at 2 k-points) and 46 s (36 k-points, bands at 3 k-points) on 16 vCPUs (Intel Xeon).", "HSE06+SOC single point with band energies (14 atoms, 9 k-points, bands at 2 k-points): 87 s on 16 vCPUs (AMD EPYC).", "Together these used 40 vCPU-minutes."]}}